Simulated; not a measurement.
{"formula": "ScNiP", "space_group": "Pnma", "property": "phonon-limited electrical resistivity", "method": {"name": "An attempt at harmonic phonons and their coupling to the electrons by linear response in r²SCAN, without spin–orbit coupling, and then at the Boltzmann equation, whose result our own script scales to the converged plasma energy", "program": "dft"}, "notes": ["The DFT code relaxed the crystal again in r²SCAN, where its volume is the same. Linear response gave its harmonic phonons and their coupling to the electrons, on a mesh that stands for a supercell 11 Å wide. The electrons' smearing of 0.4 eV, with which the phonons were calculated, can hide a weak charge-density wave. For the sums over the Fermi surface, the phonons and their coupling were interpolated onto a much denser mesh."], "caution": "Some of these results are doubtful; see the notes after them.", "structure": {"cell": {"a": 6.327, "b": 3.73, "c": 7.034}, "sites": [["Sc", "4c", 0.0198, 0.25, 0.1858], ["Ni", "4c", 0.1401, 0.25, 0.5608], ["P", "4c", 0.2668, 0.25, 0.8826]], "relaxed_in": "r²SCAN", "starting_structure": "a calculated one from the Materials Project"}, "values": {"resistivity_300K_microohm_cm": null}, "ground_state": {"method": "r²SCAN", "program": "dft", "energy_above_hull_meV_per_atom": 0, "magnetic_order": "none"}, "notes_on_the_results": {"notes": ["No value is given. It is a semimetal or a poor metal, with a plasma energy of 0.7 eV in r²SCAN, whose few carriers depend too much on the functional and the mesh.", "The run's numbers follow all the same. They may be far off.", "By the Boltzmann equation, phonons give a perfect crystal 54.5 μΩ cm at 300 K, as the inverse of its mean conductivity. It is 93.5 along a, 30.4 along b and 87.2 along c.", "Carriers, in r²SCAN: a plasma energy of 0.70 eV, 0.03 states per eV per atom at the Fermi level, and a root mean square speed of 0.31 × 10⁶ m/s. The plasma energy is a root mean square over directions. It is 0.502 along a, 0.928 along b and 0.606 along c. The density of states is averaged over much less than 0.1 eV, and a mean over that range differs from it.", "Scattering: λ = 0.02, and λ_tr = 0.02 with each collision counted by how much it turns the current. Half of λ_tr comes from phonons under 30.0 meV. The lifetime, by Drude's formula, is 182 fs.", "In μΩ cm, the resistivity is 1207 λ_tr over the square of the plasma energy in eV, times 0.88 for how fully 300 K excites the phonons, and times 1.14 for the rest: the current favours the states that scatter least, and the bands change within kT of the Fermi level. With only the temperature and the phonons' excitation changed, as in Ziman's formula, it rises by 0.417% per K at 300 K, and falls to 4.34 μΩ cm at 77 K, where that formula errs high. Half of the resistivity at 77 K comes from phonons under 20.8 meV.", "The mean free path, weighted by the current, is 63.5 nm. A square wire 8 nm wide along b, the best of three directions at right angles, would have 174 μΩ cm, if its walls scatter every electron diffusely. Wires in other directions may differ: in our two tests on cubic metals, they gave up to 7% more in NiAl, and about twice as much in ReO₃.", "By Drude's formula, the resistivity is scaled from the plasma energy on the Fermi surface's mesh to the converged one. The mean free path isn't scaled, and its change with the mesh isn't given. With an eighth of the points on the mesh for the Fermi surface, the resistivity comes out 3% lower, and changes by up to 3% along single directions, and the wire's differs by under 1%. The density of states on the mesh for the Fermi surface is 7% below the converged one, so λ is probably about as much too low. The figure that is given for the states at the Fermi level is the converged one, and not the mesh's. The phonons' own mesh wasn't refined. At q = (0, 0, 0.5), q = (0, 0.5, 0), q = (0, 0.5, 0.5), q = (0.5, 0, 0.5), q = (0.5, 0.5, 0) and q = (0.5, 0.5, 0.5) in the reciprocal axes of the cell that is given, where a distortion would double the primitive cell, the phonons are merely interpolated, so an instability there could be missed.", "The remaining notes are on the crystal's structure and ground state.", "The ground state's bands, in r²SCAN, touch or overlap only slightly, and that functional can close a real gap."], "on_the_method": {"known_error": "In our tests it gave 0.35 to 1.6 times the measured resistivities of 37 compounds, and typically 0.85 times. Those runs had passed the checks that this one failed."}}, "run_times": {"this_property": ["r²SCAN single point, 2 runs (12 atoms): 8 s (54 k-points) and 13 s (540 k-points) on 4 vCPUs.", "r²SCAN relaxation (12 atoms, 224 k-points, 2 steps): 11 s on 4 vCPUs (Intel Xeon 6975P-C).", "r²SCAN DFPT electron–phonon coupling with its ground state, Boltzmann resistivity and Eliashberg equations (12 atoms, 324 k-points, 12-point q-mesh, 6,144-point fine k- and q-mesh): 99 min on 60 vCPUs (AMD EPYC).", "Together these used 99 vCPU-hours."]}}